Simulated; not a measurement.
{"formula": "IrS2", "space_group": "Pnma", "property": "relaxed structure and ground state", "method": {"name": "rev-vdW-DF2", "program": "VASP 6.6.1", "in_general": "The crystal is relaxed with density functional theory in VASP, a plane-wave PAW code, using rev-vdW-DF2, a nonlocal van der Waals functional, with spin. DFT starts from a learned potential's guess (PET-MAD or PET-OMat) where that lies near the starting structure, and from the starting structure too where the guess goes far. A few collinear magnetic orders are tried wherever a moment survives, and the relaxation keeps the starting symmetry unless such an order lowers it. All this is at 0 K, for perfectly ordered crystals, without zero-point energy, spin–orbit coupling or a Hubbard U. VASP gives the energies, forces and stresses, and our own optimiser moves the atoms and the cell, with the stress corrected for the finite cutoff."}, "values": {"volume_Å3_per_atom": 16.88, "density_g_per_cm3": 8.41, "formation_energy_eV_per_atom": -0.474, "band_gap_eV": 0.47, "least_direct_gap_eV": 0.59, "magnetic_order": "none"}, "structure": {"cell": {"a": 19.933, "b": 3.593, "c": 5.656}, "sites": [["Ir", "4c", 0.0772, 0.25, 0.0744], ["Ir", "4c", 0.3043, 0.25, 0.0624], ["S", "4c", 0.1227, 0.25, 0.4565], ["S", "4c", 0.2628, 0.25, 0.6831], ["S", "4c", 0.3597, 0.25, 0.4375], ["S", "4c", 0.4917, 0.25, 0.7259]], "relaxed_in": "rev-vdW-DF2", "starting_structure": "a measured one from the Crystallography Open Database", "before_relaxation": {"space_group": "Pnma", "cell": {"a": 19.791, "b": 3.567, "c": 5.624}, "sites": [["Ir", "4c", 0.0769, 0.25, 0.076], ["Ir", "4c", 0.3038, 0.25, 0.0599], ["S", "4c", 0.1247, 0.25, 0.4531], ["S", "4c", 0.2631, 0.25, 0.672], ["S", "4c", 0.3585, 0.25, 0.4388], ["S", "4c", 0.4908, 0.25, 0.727]]}}, "measured": ["Measured at an unlisted temperature: a = 19.791 Å, b = 3.567 Å and c = 5.624 Å (Jobic et al., Journal of Solid State Chemistry 89, 315, 1990; COD 1538595). The relaxed volume is 2.0% larger. In the measured cell, the relaxed fractional coordinates put every atom within 0.07 Å of its measured place."], "notes_on_the_results": {"notes": ["Relaxed IrS₂: space group Pnma, 24 atoms in the primitive cell, 16.88 Å³ per atom, 8.41 g/cm³", "Neighbours: Ir1 has 6 S at 2.33 to 2.42 Å [IrS₆ octahedron, angles 81 to 101°]. Ir2 has 6 S (1 at 2.30, 2 at 2.34 and 3 at 2.39 Å) [IrS₆ octahedron, angles 81 to 100°]. S1 has 3 Ir (1 at 2.34 and 2 at 2.39 Å). S2 has 3 Ir (1 at 2.30 and 2 at 2.34 Å) and 1 S at 2.38 Å. S3 has 3 Ir (2 at 2.33 and 1 at 2.39 Å) and 1 S at 2.38 Å. S4 has 3 Ir (1 at 2.41 and 2 at 2.42 Å). The shortest Ir–Ir distance is 3.59 Å.", "Formation energy: −0.474 eV per atom, from fcc Ir (space group Fm-3m) and orthorhombic S₈ (space group Fddd).", "Magnetism: no moments survive from a start with parallel spins.", "Band gap (rev-vdW-DF2): 0.47 eV, indirect, from a point near k = (0, 0.15, 0.17) to a point near k = (0, 0, 0.11). At their nearest, the two edges' k-points lie 0.27 Å⁻¹ apart. The least direct gap is 0.59 eV, at a point near k = (0, 0, 0.11). Here k is in the reciprocal axes of the conventional cell."]}, "run_times": {"this_calculation": ["VASP, rev-vdW-DF2 single point, 3 runs (24 atoms): from 90 s (18 k-points, spin-polarised, light settings) to 2.0 min (96 k-points) on 32 vCPUs (Intel Xeon), summing to 5.1 min.", "The learned potential PET-OMat, finite-difference Hessian to precondition DFT's relaxation (24 atoms): 10 s on 4 vCPUs (AMD EPYC).", "VASP, rev-vdW-DF2 relaxation (24 atoms, 24 k-points, 5 steps): 4.6 min on 32 vCPUs (AMD EPYC).", "VASP, rev-vdW-DF2 single point with band energies (24 atoms, 48 k-points, bands at 127 k-points): 5.5 min on 32 vCPUs (Intel Xeon).", "Together these used 8.1 vCPU-hours."]}}